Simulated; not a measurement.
{"formula": "Ir2P", "space_group": "Fm-3m", "property": "orbital make-up of the electronic states", "method": {"name": "r²SCAN, with Löwdin's projections of the states", "program": "our DFT code", "known_error": "In our tests on 61 crystals, our DFT code and VASP agreed within 0.05 eV on a centre and 1 point on a share nine times in ten, but another choice of orbitals often changes a share by 10 to 60% of itself, and typically moves a centre by 0.1 eV, or by 0.3 for an early metal's d and 0.7 for a metal's p."}, "notes": ["Our DFT code projects the states on free atoms' orbitals, made orthogonal by Löwdin's method, and our own script averages over energy, so counts and shares are approximate.", "A shell's centre is the mean energy of the middle 80% of its filled states, over all its element's atoms, and its marks are the means around their 10% and 90% points. Its count includes its share of the bonds, so a formally empty shell has one too.", "Energies are from the Fermi level, and states are counted down to −12 eV, or −17 for P 3p. A shell may have gaps between its marks, so its centre is a mean and needn't be a level. Weight in a distant band can pull a mark far out, and the centre too.", "Densities of states are of both spins, and are converged to about 5%, except beside narrow peaks and in dips. Those at the Fermi level are averaged over about 0.1 eV, so beside a steep edge they take in its tail.", "The rest of the states lies in shells that aren't named, such as most elements' outer s, or in no orbital, as between the atoms. Most metals' empty p shells aren't projected on, so their neighbours' counts and shares take in part of that weight.", "These states are calculated without spin–orbit coupling, which would split Ir 5d."], "structure": {"cell": {"a": 5.548}, "sites": [["Ir", "8c", 0.25, 0.25, 0.25], ["P", "4a", 0, 0, 0]], "relaxed_in": "r²SCAN", "starting_structure": "a measured one from the Crystallography Open Database"}, "values": {"filled_shells": {"Ir 5d": {"electrons_per_atom": 7.9, "centre_eV": -3.42, "lower_mark_eV": -6.8, "upper_mark_eV": -1.0}, "P 3p": {"electrons_per_atom": 3.4, "centre_eV": -6.71, "lower_mark_eV": -8.4, "upper_mark_eV": -3.0}}, "states_at_the_fermi_level_per_eV_per_atom": 0.25, "mean_states_per_eV_per_atom_in_ranges_from_the_fermi_level": {"−1.5 to 0 eV": 0.81, "−0.3 to 0 eV": 0.33, "0 to 0.3 eV": 0.23, "0 to 1.5 eV": 0.18}, "shares_at_the_fermi_level_percent": {"Ir 5d": 70, "P 3p": 13, "the rest": 17}, "states_at_the_fermi_level_per_eV_per_atom_of_its_element": {"Ir 5d": 0.26, "P 3p": 0.1}}, "ground_state": {"method": "r²SCAN", "program": "our DFT code", "energy_above_hull_meV_per_atom": 0, "magnetic_order": "none"}, "notes_on_the_results": {"notes": ["Within 1.5 eV of the Fermi level the density of states, per eV and atom and averaged over about 0.1 eV, is highest (1.30) at −1.20 eV. Within 1.5 eV of the Fermi level it is lowest (0.14) at +1.30 eV."]}, "run_times": {"this_property": ["Our DFT code, r²SCAN single point with density of states (3 atoms, 11×11×11 k-mesh, 20×20×20 k-mesh for the density of states): 4 s on 4 vCPUs (AMD EPYC)."]}}